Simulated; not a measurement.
{"formula": "Cu3POSe3", "space_group": "Cm", "property": "self-trapping of a carrier as a small polaron", "of": {"carrier": "electron"}, "method": {"name": "r²SCAN supercell at one k-point, searched from several distortions in PBEsol, with the carrier's self-interaction avoided by taking its energy from an orbital of the distorted, neutral cell and its forces from a run with a twentieth of it", "program": "VASP 6.6.1, with our DFT code for the permittivities", "known_error": "In 34 cases in oxides and halides, of which only three were free holes, it agreed with measurement on whether a carrier traps itself."}, "notes": ["A starting distortion around a single atom was calculated for Cu and P, and for no other element.", "Only a few of the crystal's bonds and sites were distorted, so a trap elsewhere isn't ruled out.", "The remaining notes are on the crystal's structure and ground state.", "r²SCAN binds monovalent Cu in oxides too weakly against divalent Cu and the metal, by about 0.1 eV for each Cu atom in our test against measurement. So it makes Cu₂O unstable against CuO and Cu, though the real one is stable.", "r²SCAN puts Cu's and Ag's filled d levels too high, so such a compound's gap is typically 0.6 to 1.1 eV too narrow, and can close."], "structure": {"cell": {"a": 8.215, "b": 7.454, "c": 6.353, "beta": 129.07}, "sites": [["Cu", "2a", 0, 0, 0], ["Cu", "4b", 0.1694, 0.282, 0.5932], ["P", "2a", 0.6441, 0, 0.1264], ["O", "2a", 0.5835, 0, 0.31], ["Se", "2a", 0.9981, 0, 0.364], ["Se", "4b", 0.0346, 0.264, 0.8372]], "relaxed_in": "r²SCAN", "starting_structure": "a calculated one from the Open Quantum Materials Database"}, "values": {"trapping_energy_eV": 0.0}, "ground_state": {"method": "r²SCAN", "program": "our DFT code", "energy_above_hull_meV_per_atom": 122, "magnetic_order": "none"}, "notes_on_the_results": {"notes": ["The supercell has 48 atoms, and its images lie 9.9 Å apart. In that cell, at one mean-value k-point, away from Γ, VASP relaxed four starting distortions with PBEsol, in which none bound the electron, and then the likeliest of them with r²SCAN. In r²SCAN, at that k-point, the undistorted cell's lowest empty orbital is 49% on Se, 27% on Cu and 21% on P, counting only what lies within spheres about the atoms, which would miss much of it if it is s-like.", "No self-trapped electron was found. From the likeliest starting structure it spread too far to count as localised in both functionals, even when the forces that it exerts on the atoms were artificially increased. So the trapping energy is given as 0. A large polaron, wider than the cell, isn't ruled out."]}, "run_times": {"this_property": ["Our DFT code, r²SCAN single point (8 atoms, 60 k-points): 7 s on 4 vCPUs (Intel Xeon 6975P-C).", "Our DFT code, r²SCAN DFPT Γ-point phonons, permittivity and Born charges with their ground state (8 atoms, 252 k-points, further k-points of its own for the field's response): 2.5 min on 16 vCPUs (AMD EPYC).", "pydefect, finite-size charge corrections: 3 s on 4 vCPUs (AMD EPYC)."]}}